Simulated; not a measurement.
{"formula": "KSrMn2Br8", "space_group": "P-3", "property": "magnetic ground state among collinear orders", "method": {"name": "r²SCAN+U+rVV10 (U = 1.7 eV on Mn)", "program": "dft", "known_error": "On oxides and halides with a U in our tests, it told rightly whether a magnet has a net moment or is an antiferromagnet in 158 of 184, missed measured ordered moments by 0.3 μB on average, and gave an order to 10 of 11 that really have none. Its competing phases and elements may have used any of our builds. Put on one zero, their energies agreed within 0.13 meV per atom in nine of ten, but about one magnetic run in fifty ended in another state."}, "notes": ["The moments are spins alone, and a site's is that within a sphere whose radius is about 0.4 of its atom's shortest bond.", "A label such as Br1 counts that element's sites, in the structure's order.", "The polarisation is averaged over about 0.1 eV."], "caution": "Some of these results are doubtful; see the notes after them.", "values": {"magnetic_order": "ferromagnetic", "kind_of_order_is_decided_in_this_method": false, "net_moment_μB_per_formula_unit": 9.0, "magnetisation_T": 0.26, "site_moments_μB": {"Mn": 4.27, "Br1": -0.09}, "spin_polarisation_at_fermi_level_percent": 100, "whole_band_gap_of_the_insulating_spin_eV": 4.76, "list_of_orders": [{"order": "parallel spins", "energy_meV_per_magnetic_atom": 0}, {"order": "spins opposed in none of the Mn–Mn pairs at 6.19 Å and all at 6.65 Å", "energy_meV_per_magnetic_atom": 3.6}, {"order": "spins opposed in 1/6 of the Mn–Mn pairs at 6.19 Å and 1/3 at 6.65 Å", "energy_meV_per_magnetic_atom": 17.7}, {"order": "spins opposed in 1/3 of the Mn–Mn pairs at 6.19 Å and 2/3 at 6.65 Å", "energy_meV_per_magnetic_atom": 31}, {"order": "spins opposed in all of the Mn–Mn pairs at 6.19 Å and none at 6.65 Å", "energy_meV_per_magnetic_atom": 42}]}, "structure": {"cell": {"a": 6.81, "c": 10.145}, "sites": [["K", "1a", 0, 0, 0], ["Sr", "1b", 0, 0, 0.5], ["Mn", "2d", "1/3", "2/3", 0.2359], ["Br", "2d", "1/3", "2/3", -0.0048], ["Br", "6g", -0.0207, 0.3277, 0.3084]], "relaxed_in": "r²SCAN+U+rVV10 (U = 1.7 eV on Mn)", "starting_structure": "a calculated one from the Alexandria database"}, "ground_state": {"method": "r²SCAN+U+rVV10", "program": "dft", "energy_above_hull_meV_per_atom": 152}, "notes_on_the_results": {"notes": ["By their coarse meshes of k-points, the list's energies can be several meV off.", "The magnetic order is undecided, since the lowest states are too close to rank with confidence. One of them has opposed spins and no net moment, and the values are for another.", "This is the lowest state found from 11 collinear starts. The list's distances and energies, per Mn, are from rougher runs with fewer k-points, on the structure relaxed from parallel spins. With the two compared states relaxed and with the full k-points, the best other state lies 2.5 meV per Mn higher. The list leaves out further states, from +32 up.", "The electrons with a U may settle in several states, and this is the lowest that a search found in this cell.", "The ground state's Fermi level lies about 0.1 eV below a gap of about 4.0 eV, with 1 hole between them for every 12 atoms. It is a half-metal, with its gap in the minority spin.", "The crystal comes out as a metal with its U, which suits insulators: a U favours moments, and an order of charges or orbitals that would open a gap can be missed."]}}